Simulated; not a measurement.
{"material": "amorphous Nb₆₂La₃₈ oxide", "nominal_atomic_percent": {"La": 12.18, "Nb": 19.87, "O": 67.95}, "how_its_cells_were_made": "The learned potential PET-MAD-S 1.6 cooled 6 melts of about 100 atoms (starting temperature 3700 to 4200 K) at 81 to 93 K/ps, with its pressure corrected to DFT's, to 45% of their starting temperature, and then to 300 K in a few ps. VASP, in r²SCAN+rVV10 without spin, then relaxed each glass's atoms and volume at 0 K. Springs kept the hot anions from pairing. So fast a quench leaves more disorder than a real glass has, and the composition may really crystallise or unmix.", "cell": "Number 6 of 6. One cell's values scatter about the glass's.", "atoms_in_the_cell": {"La": 12, "Nb": 20, "O": 68}, "structure": {"method": "A learned potential's quench, last relaxed in r²SCAN+rVV10 by our DFT code.", "cubic_cell_side_angstrom": 11.522, "positions_angstrom": {"La": [[7.77, 2.5, 7.25], [1.31, 8.07, 5.5], [9.7, 8.82, 3.02], [3.27, 4.21, 5.52], [9.45, 4.56, 1.57], [7.21, 1.59, 0.74], [1.57, 0.47, 10.81], [4.36, 11.09, 6.01], [5.39, 7.73, 3.6], [2.76, 5.52, 10.29], [9.34, 9.39, 6.74], [7.3, 7.91, 9.62]], "Nb": [[4.03, 8.11, 8.02], [2.3, 6.17, 2.98], [7.14, 11.48, 4.16], [3.34, 1.73, 2.77], [0.69, 0.39, 6.47], [9.95, 2.28, 10.36], [6.54, 6.42, 6.61], [11.02, 3.3, 5.04], [0.7, 3.19, 8.38], [4.88, 11.01, 9.8], [1.19, 8.7, 8.99], [5.83, 5.32, 0.75], [10.63, 5.94, 10.06], [6.29, 3.54, 3.35], [8.87, 5.7, 4.7], [6.94, 9.75, 1.03], [3.99, 8.61, 0.39], [4.15, 2.25, 8.3], [0.53, 7.68, 0.92], [9.77, 10.14, 10.9]], "O": [[3.97, 0.43, 3.87], [6.11, 5.48, 2.73], [2.67, 9.74, 8.5], [0.05, 8.65, 7.58], [2.42, 2.87, 3.84], [7.13, 3.88, 1.16], [9.47, 2.37, 0.65], [2.98, 7.8, 3.57], [2.13, 8.69, 0.81], [9.46, 2.6, 5.59], [5.3, 9.49, 8.6], [7.45, 7.98, 7.27], [7.01, 6.22, 11.26], [5.17, 0.49, 8.12], [1.77, 10.55, 5.85], [5.54, 3.45, 4.96], [4.48, 6.86, 1.1], [3.7, 1.18, 9.93], [8.16, 4.26, 3.79], [0.53, 5.02, 9.11], [3.55, 1.92, 6.57], [4.96, 9.4, 1.8], [4.6, 4.47, 11.19], [0.5, 2.58, 10.31], [6.66, 11.28, 2.2], [5.81, 9.06, 11.07], [0.29, 9.91, 10.1], [9.79, 4.36, 10.57], [5.97, 10.07, 4.58], [10.49, 6.49, 0.4], [8.58, 11.03, 0.66], [1.65, 5.95, 1.09], [5.03, 6.18, 5.58], [8.4, 8.78, 11.5], [5.37, 6.7, 8.22], [10.85, 9.22, 0.85], [8.75, 10.61, 4.4], [10.91, 3.74, 3.28], [7.38, 8.59, 2.39], [3.96, 8.64, 6.26], [9.49, 6.86, 9.05], [7.51, 7.07, 4.95], [6.26, 0.0, 10.84], [5.63, 3.26, 8.12], [0.77, 7.25, 10.33], [9.48, 6.46, 3.13], [4.94, 2.67, 2.17], [2.33, 7.17, 7.94], [10.48, 0.43, 10.6], [8.25, 1.98, 9.68], [10.38, 5.19, 5.63], [7.28, 1.89, 3.29], [3.53, 10.4, 10.99], [0.44, 7.63, 2.75], [1.53, 5.79, 4.65], [7.69, 4.96, 6.59], [10.38, 2.85, 8.31], [10.56, 11.35, 6.91], [10.57, 8.45, 5.08], [3.64, 7.72, 10.14], [0.38, 1.51, 5.04], [2.29, 1.1, 1.38], [1.29, 1.25, 8.09], [6.79, 0.81, 5.8], [9.07, 9.79, 9.23], [0.92, 3.62, 6.53], [2.77, 3.63, 8.68], [3.69, 5.09, 3.26]]}}, "density": {"method": "The volume that VASP's r²SCAN+rVV10 gave after the learned potential's quench.", "known_error": "It was 4% from the measured density (root mean square) in 45 oxide glasses and dense films.", "g_per_cm3": 5.01}, "thermal_conductivity": {"method": "Calculated by the harmonic theory of Allen and Feldman, in r²SCAN+rVV10 without spin, by our plane-wave PAW DFT code. That relaxed the cell's atoms again at its volume, to 0.003 eV/Å, and found its force constants by perturbation theory, at 500 eV and Γ. They were interpolated to 4×4×4 wavevectors, with the long-ranged forces of the Born charges. A mode's diffusivity sums its couplings to the others by the heat flux, and we gave that sum's delta function a Gaussian's standard deviation of 1 meV, which is four spacings of the lower half of the modes. The modes have Bose–Einstein statistics, and the structure is frozen at every temperature. Anharmonicity, the long free paths of sound waves, any electrons' heat and a film's interfaces are left out.", "known_error": "It usually reads low, and it failed its check on films. For about 55 bulk oxide glasses at room temperature, it gave a median 0.8 of the measured value, and 0.65 to 1.1 for eight in ten. About a quarter of those were measured as diffusivities, which we multiplied by our own heat capacities. For 19 oxide and nitride films the median was 0.8 too, but that range was 0.5 to 1.6, and it predicted the changes between one laboratory's films no better than assuming none. In–Zn and In–Ga–Zn oxides read 0.45 to 0.75, and no oxide of Hf or Zr could be checked. Other temperatures are nearly unchecked, and the cold values can be much lower still, as Si₃N₄'s was at 100 K.", "at_300_k_w_per_m_k": 0.651, "along_x_y_and_z_at_300_k_w_per_m_k": [0.656, 0.659, 0.639], "by_temperature_w_per_m_k": {"100 K": 0.354, "150 K": 0.466, "200 K": 0.548, "250 K": 0.608, "300 K": 0.651, "400 K": 0.707, "500 K": 0.739, "600 K": 0.759}}, "dielectric_response": {"method": "Perturbation theory in r²SCAN+rVV10 by our DFT code, on a shifted 2×2×2 mesh, with the ions' part from the harmonic modes at Γ. One soft mode can dominate that part in a cell.", "known_error": "These weren't themselves checked against measurements. In 356 oxide cells both constants were a median 2% above those of a method in VASP, whose static constant erred by about 25% against measured oxides. That one was 1.6 to 1.8 times too high for five of nine films with much La or Zr, and only 0.4 to 0.6 of the four highest measured constants, those of Nb₂O₅, SrTa₂O₆, LaLuO₃ and a bismuth borate.", "electronic_dielectric_constant": 4.13, "static_dielectric_constant": 22.4, "mean_born_charges_e": {"La": 4.45, "Nb": 5.4, "O": -2.37}}, "run_times": ["r²SCAN+rVV10 relaxation, perturbation theory with a field and Allen–Feldman sums in our DFT code (100 atoms): 736 s on 16 vCPUs (AMD EPYC)."]}